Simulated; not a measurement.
{"formula": "WFeNi2", "space_group": "I-4m2", "property": "orbital make-up of the electronic states", "method": {"name": "r²SCAN, with Löwdin's projections of the states", "program": "our DFT code", "known_error": "In our tests on 61 crystals, our DFT code and VASP agreed within 0.05 eV on a centre and 1 point on a share nine times in ten, but another choice of orbitals often changes a share by 10 to 60% of itself, and typically moves a centre by 0.1 eV, or by 0.3 for an early metal's d and 0.7 for a metal's p."}, "notes": ["Our DFT code projects the states on free atoms' orbitals, made orthogonal by Löwdin's method, and our own script averages over energy, so counts and shares are approximate.", "A shell's centre is the mean energy of the middle 80% of its filled states, over all its element's atoms, and its marks are the means around their 10% and 90% points. Its count includes its share of the bonds, so a formally empty shell has one too.", "Energies are from the Fermi level, and states are counted down to −12 eV, or −17 for W 5d. A shell may have gaps between its marks, so its centre is a mean and needn't be a level. Weight in a distant band can pull a mark far out, and the centre too.", "Densities of states are of both spins, and are converged to about 5%, except beside narrow peaks and in dips. Those at the Fermi level are averaged over about 0.1 eV, so beside a steep edge they take in its tail.", "The rest of the states lies in shells that aren't named, such as most elements' outer s, or in no orbital, as between the atoms. Most metals' empty p shells aren't projected on, so their neighbours' counts and shares take in part of that weight.", "These states are calculated without spin–orbit coupling, which would split W 5d.", "The remaining notes are on the crystal's structure and ground state.", "r²SCAN puts the magnetic metals Cr, Fe and Co too low in energy beside many of their compounds, so one that has been made can seem unstable, most of all where that element is among its competing phases.", "r²SCAN can give a metal moments that are too large, or that the real one lacks, and can choose the wrong order."], "values": {"filled_shells": {"W 5d": {"electrons_per_atom": 5.1, "centre_eV": -3.27, "lower_mark_eV": -5.3, "upper_mark_eV": -0.7}, "Fe 3d": {"electrons_per_atom": 6.8, "centre_eV": -2.36, "lower_mark_eV": -4.5, "upper_mark_eV": -0.5}, "Ni 3d": {"electrons_per_atom": 8.8, "centre_eV": -2.29, "lower_mark_eV": -4.2, "upper_mark_eV": -0.7}}, "states_at_the_fermi_level_per_eV_per_atom": 0.88, "mean_states_per_eV_per_atom_in_ranges_from_the_fermi_level": {"−1.5 to 0 eV": 1.38, "−0.3 to 0 eV": 1.18, "0 to 0.3 eV": 0.54, "0 to 1.5 eV": 0.66}, "shares_at_the_fermi_level_percent": {"Ni 3d": 45, "Fe 3d": 26, "W 5d": 19, "the rest": 10}, "states_at_the_fermi_level_per_eV_per_atom_of_its_element": {"W 5d": 0.67, "Fe 3d": 0.91, "Ni 3d": 0.78}}, "structure": {"cell": {"a": 3.643, "c": 7.146}, "sites": [["W", "2a", 0, 0, 0], ["Fe", "2c", 0, 0.5, 0.25], ["Ni", "2b", 0, 0, 0.5], ["Ni", "2d", 0, 0.5, 0.75]], "relaxed_in": "r²SCAN", "starting_structure": "a calculated one from the Alexandria database"}, "ground_state": {"method": "r²SCAN", "program": "our DFT code", "energy_above_hull_meV_per_atom": 188, "magnetic_order": "ferromagnetic"}, "notes_on_the_results": {"notes": ["Within 1.5 eV of the Fermi level the density of states, per eV and atom and averaged over about 0.1 eV, is highest (2.35) at the lower end of that range. Within 1.5 eV of the Fermi level it is lowest (0.46) at +0.25 eV."]}, "run_times": {"this_property": ["Our DFT code, r²SCAN single point with density of states (4 atoms, 11×11×11 k-mesh, 20×20×20 k-mesh for the density of states, spin-polarised): 72 s on 16 vCPUs (Intel Xeon)."]}}